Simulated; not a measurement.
{"formula": "Al5C3N", "space_group": "P6_3/mmc", "property": "quasiparticle band gap", "method": {"name": "G₀W₀ from r²SCAN, without phonons or spin–orbit coupling", "program": "dft", "known_error": "In our tests on 44 semiconductors without heavy atoms, none an oxide, G₀W₀ from r²SCAN missed the measured band gap by 0.15 eV on average, and was more often too wide."}, "notes": ["The DFT code gives the quasiparticle levels, and our own scripts extrapolate them in plane waves and k-points and interpolate them onto a denser mesh of k-points.", "The remaining notes are on the crystal's structure and ground state.", "A measured crystal that otherwise matches it is reported with a distortion to a lower symmetry, which the calculated one lacks."], "structure": {"cell": {"a": 3.328, "c": 20.805}, "sites": [["Al", "2c", "1/3", "2/3", 0.25], ["Al", "4e", 0, 0, 0.1541], ["Al", "4f", "1/3", "2/3", 0.0479], ["C", "2a", 0, 0, 0], ["C", "4f", "1/3", "2/3", 0.1401], ["N", "2b", 0, 0, 0.25]], "relaxed_in": "r²SCAN", "starting_structure": "a calculated one from the Alexandria database"}, "values": {"band_gap_eV": 2.66, "gap_type": "indirect", "valence_top_at": "Γ", "conduction_bottom_at": "M", "least_direct_gap_eV": 3.4, "least_direct_gap_at": "M", "numerical_error_eV": 0.07, "quasiparticle_weight_at_valence_top": 0.78, "quasiparticle_weight_at_conduction_bottom": 0.81, "gap_between_the_same_states_in_r²SCAN_eV": 1.84, "gap_between_the_same_states_with_bare_exchange_eV": 8.4}, "measured": ["Measured on Al5C3N (alloy, P63/mmc): band gap 2.2 eV."], "ground_state": {"method": "r²SCAN", "program": "dft", "energy_above_hull_meV_per_atom": 47, "band_gap_eV": 1.84, "magnetic_order": "none"}, "notes_on_the_results": {"notes": ["On 96 k-points, with the screening and the empty bands cut off at 100 eV, G₀W₀'s gap is an unconverged 2.34 eV. Extrapolating the mesh, from 36 and 96 points, changes that by 0.00 eV. Extrapolating the basis, by runs with harder PAW files and cutoffs of up to 260 eV on a coarser mesh, and by a remainder that is fitted to higher cutoffs in small cells, changes it by +0.32 eV. The numerical error is about ±0.07 eV, mostly from the basis."]}, "run_times": {"this_property": ["G₀W₀@r²SCAN quasiparticle energies with their ground state, 3 runs (18 atoms): from 21 s (16 k-points, 485 bands, 100 eV screening cutoff) to 44 s (16 k-points, 560 bands, 105 eV screening cutoff) on 4 vCPUs (Intel Xeon), summing to 1.8 min.", "G₀W₀@r²SCAN quasiparticle energies with their ground state, 3 runs (18 atoms): from 18 s (16 k-points, 1,032 bands, 165 eV screening cutoff) to 94 s (96 k-points, 485 bands, 100 eV screening cutoff) on 16 vCPUs, summing to 2.6 min.", "r²SCAN single point with band energies (18 atoms, 98 k-points, bands at 17 k-points): 12 s on 4 vCPUs (Intel Xeon).", "Together these used 50 vCPU-minutes."]}}